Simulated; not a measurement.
{"formula": "PuRuSi", "space_group": "Pnma", "property": "orbital make-up of the electronic states", "method": {"name": "r²SCAN, with Löwdin's projections of the states", "program": "our DFT code", "known_error": "In our tests on 61 crystals, our DFT code and VASP agreed within 0.05 eV on a centre and 1 point on a share nine times in ten, but another choice of orbitals often changes a share by 10 to 60% of itself, and typically moves a centre by 0.1 eV, or by 0.3 for an early metal's d and 0.7 for a metal's p."}, "notes": ["Our DFT code projects the states on free atoms' orbitals, made orthogonal by Löwdin's method, and our own script averages over energy, so counts and shares are approximate.", "A shell's centre is the mean energy of the middle 80% of its filled states, over all its element's atoms, and its marks are the means around their 10% and 90% points. Its count includes its share of the bonds, so a formally empty shell has one too.", "Energies are from the Fermi level, and states are counted down to −12 eV, or −17 for Pu 6d and Si 3p. A shell may have gaps between its marks, so its centre is a mean and needn't be a level. Weight in a distant band can pull a mark far out, and the centre too.", "In reality the 5f states of Pu are much changed by spin–orbit coupling and by correlation, which are left out, so their figures are only a rough guide.", "Densities of states are of both spins, and are converged to about 5%, except beside narrow peaks and in dips. Those at the Fermi level are averaged over about 0.1 eV, so beside a steep edge they take in its tail.", "The rest of the states lies in shells that aren't named, such as most elements' outer s, or in no orbital, as between the atoms. Most metals' empty p shells aren't projected on, so their neighbours' counts and shares take in part of that weight.", "The d shell of Pu is wide enough to take in part of the neighbours' states, so its weight in the filled states and at the Fermi level can be too high.", "The remaining notes are on the crystal's structure and ground state.", "A partly filled 5f shell has several states in r²SCAN, and a calculation can end in one that is up to 0.1 eV per atom above the lowest, with another gap and another ranking of the magnetic orders. In our tests, r²SCAN's volumes for metals with moments on plutonium ran from 6% too small to 10% too large.", "The ground state's moments on plutonium are the spins alone, without the orbital moments that spin–orbit coupling brings. The real moments on plutonium, and their order, may be quite different, and in many such metals they vanish.", "DFT can miss strong correlation in the 5f bands of plutonium, so the real states at the Fermi level may be quite different.", "r²SCAN can give a metal moments that are too large, or that the real one lacks, and can choose the wrong order."], "caution": "The crystal's structure or ground state is in some doubt; see the notes after the results.", "values": {"filled_shells": {"Pu 6d": {"electrons_per_atom": 2.6, "centre_eV": -3.08, "lower_mark_eV": -7.9, "upper_mark_eV": -0.5}, "Pu 5f": {"electrons_per_atom": 5.3, "centre_eV": -1.34, "lower_mark_eV": -2.5, "upper_mark_eV": -0.4}, "Ru 4d": {"electrons_per_atom": 7.3, "centre_eV": -2.66, "lower_mark_eV": -4.8, "upper_mark_eV": -0.9}, "Si 3p": {"electrons_per_atom": 2.4, "centre_eV": -3.43, "lower_mark_eV": -5.0, "upper_mark_eV": -0.9}}, "states_at_the_fermi_level_per_eV_per_atom": 0.64, "mean_states_per_eV_per_atom_in_ranges_from_the_fermi_level": {"−1.5 to 0 eV": 1.29, "−0.3 to 0 eV": 0.73, "0 to 0.3 eV": 1.18, "0 to 1.5 eV": 0.92}, "shares_at_the_fermi_level_percent": {"Pu 5f": 54, "Ru 4d": 19, "Pu 6d": 15, "Si 3p": 8, "the rest": 4}, "states_at_the_fermi_level_per_eV_per_atom_of_its_element": {"Pu 6d": 0.28, "Pu 5f": 1.03, "Ru 4d": 0.36, "Si 3p": 0.16}}, "structure": {"cell": {"a": 7.298, "b": 4.356, "c": 6.709}, "sites": [["Pu", "4c", 0.0174, 0.25, 0.1713], ["Ru", "4c", 0.3605, 0.25, 0.9309], ["Si", "4c", 0.1933, 0.25, 0.6107]], "relaxed_in": "r²SCAN", "starting_structure": "a calculated one from the Open Quantum Materials Database"}, "ground_state": {"method": "r²SCAN", "program": "our DFT code", "energy_above_hull_meV_per_atom": 0, "magnetic_order": "antiferromagnetic"}, "notes_on_the_results": {"notes": ["Within 1.5 eV of the Fermi level the density of states, per eV and atom and averaged over about 0.1 eV, is highest (1.91) at the lower end of that range. Within 1.5 eV of the Fermi level it is lowest (0.48) at +0.90 eV.", "The remaining notes are on the crystal's structure and ground state.", "Learned potentials relaxed some other structures of this formula and put them higher, and DFT didn't calculate them, so one may still be lower."]}, "run_times": {"this_property": ["Our DFT code, r²SCAN single point with density of states (24 atoms, 5×5×5 k-mesh, 9×9×9 k-mesh for the density of states, spin-polarised): 6.7 min on 16 vCPUs (AMD EPYC)."]}}